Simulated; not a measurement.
{"step": "cyclo[CH(SiH2)CHCHCHCH]* → (Cp)* + SiH2*", "abbreviations": {"Cp": "cyclopentadienyl, C5H5"}, "face": "tetragonal MoSi₂(112)", "about": "Part of a network of reactions for the thermal atomic layer deposition of MoSi2 on itself. The slab was cut from the crystal at rev-vdW-DF2's lattice (a = 3.215, c = 7.867 Å), and is 8.3 Å thick, with its lowest 57% of atoms held and Si outermost. In rev-vdW-DF2 it had the lowest surface energy of 19 endings of 9 low-index faces that aren't polar, each in its smallest cell, at chemical potentials midway between those of the film's equilibria with its two neighbouring solids. In rev-vdW-DF2's tests of this slab with Cl, CO and an adatom, a finer k-mesh than the energies' moved an energy of adsorption by up to 0.02 eV (1.8%), a wider cell (where the site was the same) by 0.03 eV (2.3%), and more held layers by 0.09 eV (7.4%), where the percentages are of those energies' mean size. Its outer atoms shift off their symmetric places, in patterns that lie within 0.02 eV a cell of one another. The film is taken to be this form of the crystal, though it may grow in another, or be amorphous.", "method": "Plane-wave PAW DFT in our DFT code. rev-vdW-DF2 made the structures and vibrations, from starts that learned potentials proposed, and r²SCAN+rVV10, optB88-vdW and RPBE are single points on those structures. optB88-vdW is close kin to rev-vdW-DF2, so their agreement shows little, and RPBE has no dispersion, so it binds large fragments too weakly. A star marks what is adsorbed. Each fragment is alone in its cell on a clean face, where a film that grows is crowded and rough. Energies are electronic, with no zero-point energy unless they say so. The slab is Mo24Si60, with its lowest 48 atoms held, in a cell of 1.24 nm² by 25 Å, with a dipole correction. Its k-mesh is 2×2 shifted for structures and 3×3 for energies, which are extrapolated from a Gaussian smearing of 0.2 eV. Each energy had a search for lower electronic states. rev-vdW-DF2's also tested for a magnet, and the other methods have spin only where it found one. Wavenumbers are with the slab held still, so by the reduced mass the stretch of a bond to one of its atoms is too low, by up to about half where that atom is much the lighter. Reactants and products are each at their lowest found, and apart, from runs that aren't among those timed here. Atoms count as bonded within 1.22 times the sum of their covalent radii plus 0.1 Å, and hollows of different stacking aren't told apart.", "search": "The learned potential PET-MAD began 18 scans and 40 guesses with the bonds half made, and refined the lowest, which it also tried at 24 other places. Another learned potential climbed from 32 copies of the lowest tops. A second search began from a low pose of cyclo[CH(SiH2)CHCHCHCH]* that DFT had relaxed. DFT tried 4 of the lowest paths, and a lower one may exist. Moves between sites and conformers are taken to be faster than the step. One calculator jumped between all these structures, which is the likely cause of any warning on its trajectory's energy.", "known_errors": ["Against 15 barriers of small molecules on Ru, Rh, Ir and NiAl, derived from measurements (three are those of functionals that match molecular beams, one of them RPBE), the mean absolute error was 0.41 eV (46% of the mean size) in rev-vdW-DF2, 0.50 (55%) in r²SCAN+rVV10, 0.35 (39%) in optB88-vdW and 0.16 (18%) in RPBE. On average rev-vdW-DF2 put the 7 from the gas 0.56 eV (77%) too low, the 5 splittings on the surface 0.29 eV (31%) too low and the 3 recombinations 0.28 eV (22%) too high. In rev-vdW-DF2, 29 differences between them of over 0.2 eV (0.87 on average) were 58% off, and 86% had the right sign. So rev-vdW-DF2 missed our pass mark (0.2 eV and 25%, with differences under 50% off and 85% right in sign). RPBE met it. Trends between faces are barely tested. No measured case had a halogen, a precursor or a large ligand, or was on Mo or a silicide.", "A random 162 steps were searched again on PET-MAD alone, about three times as hard and from another seed. In rev-vdW-DF2 its top was over 0.1 eV lower (about 14% of a typical barrier) in 24, and that much higher in 11. Only 10 of the lower ones were converged saddles that lead to the products, and those were at most 0.5 eV lower.", "As a test of the program alone, VASP made r²SCAN+rVV10 single points on the same structures for 1099 steps of smaller fragments without spin. Its barriers differed from our DFT code's by a mean 0.004 eV (0.6% of their mean size), and by at most 0.03."], "outcome": "On the lowest proposed path DFT found no saddle, and its start relaxed straight to the products. The top is no stationary point: DFT relaxed it with its reacting coordinates held where PET-MAD's path was highest, and with springs on any other bond within the adsorbate that was about to part.", "top_above_the_reactants_eV": {"r²SCAN+rVV10": 1.03, "optB88-vdW": 0.95, "RPBE": 0.6}, "reaction_energy_eV": {"rev-vdW-DF2": 0.32, "r²SCAN+rVV10": 0.28, "optB88-vdW": 0.26, "RPBE": 0.06, "range": "0.26 eV, 113% of their mean size (0.06 eV without RPBE)", "signs": "agree"}, "rates": {"about": "By transition-state theory, at kT/h over the highest in free energy of the top and the two sides, with no tunnelling, diffusion or count of equivalent paths. Where two fragments meet, a constant is per site, and is to be multiplied by both coverages. The adsorbate's atoms vibrate harmonically on a rigid slab, with imaginary modes and those under 50 cm⁻¹ raised to that, which understates the entropy of what is loosely bound.", "°C": [200, 300, 400], "forward": {"rev-vdW-DF2_zero_point_change_to_the_top_eV": -0.02, "rev-vdW-DF2_prefactor_over_the_top_at_300_°C_per_s": "6.5e+14", "log10_rate_constant_per_s": {"rev-vdW-DF2": [4.4, 6.3, 7.7], "r²SCAN+rVV10": [3.9, 5.9, 7.3], "optB88-vdW": [4.8, 6.7, 8.0], "RPBE": [8.5, 9.7, 10.6], "range": [4.6, 3.8, 3.3], "range_without_RPBE": [0.9, 0.8, 0.7]}}, "backward": {"rev-vdW-DF2_zero_point_change_to_the_top_eV": -0.01, "rev-vdW-DF2_prefactor_over_the_top_at_300_°C_per_s": "5.1e+13", "log10_rate_constant_per_s": {"rev-vdW-DF2": [6.6, 7.9, 8.8], "r²SCAN+rVV10": [5.7, 7.1, 8.1], "optB88-vdW": [6.5, 7.8, 8.7], "RPBE": [7.9, 9.0, 9.7], "range": [2.2, 1.9, 1.6], "range_without_RPBE": [0.9, 0.8, 0.7]}}}, "in_rev-vdW-DF2": {"apart": {"cyclo[CH(SiH2)CHCHCHCH]*": "Si to 1 Mo and 2 Si; C to 1 Si (×4)", "(Cp)*": "C to 1 Si (×3)", "SiH2*": "Si to 1 Mo and 1 Si"}, "along_the_path": {"top": {"eV_against_the_top_on_the_structures_mesh": 0.0, "parting_Si1–C4_Å": 2.35, "bonded": "Si to 1 Mo and 1 Si; C to 1 Si"}, "after": {"eV_against_the_top_on_the_structures_mesh": -0.24, "parting_Si1–C4_Å": 3.09, "bonded": "Si to 1 Mo and 1 Si; C to 1 Si"}}, "at_the_top": {"bonds_to_the_slab_Å": {"Si1–Si(s)": [2.38], "Si1–Mo(s)": [2.62], "C6–Si(s)": [1.97]}, "own_bonds_Å": {"Si1–H2": 1.51, "Si1–H3": 1.5, "Si1–C4": 2.35, "C4–C6": 1.49, "C6–C8": 1.48, "C8–C10": 1.38, "C4–C12": 1.4, "C10–C12": 1.43}, "bader_charge_e": -0.37, "bader_charges_e": {"Si1": 1.5, "C4": -0.2, "C6": -0.55, "C8": -0.05, "C10": -0.03, "C12": -0.03}, "work_function_eV": {"clean": 4.58, "with_it": 4.16}, "d_band_centre_of_the_bonded_atoms_when_clean_eV": -0.28, "largest_move_of_a_slab_atom_Å": 0.19, "wavenumbers_cm-1": "45i 44 71 108 135 169 221 243 275 432 537 625 667 722 738 794 813 818 842 876 903 913 954 983 1047 1065 1095 1183 1270 1370 1383 1485 2044 2106 2941 3103 3110 3122 3130", "structure_Å": "Si1 0.00 0.00 1.51; H2 0.38 -1.27 2.23; H3 -1.22 0.57 2.17; C4 1.60 1.06 2.86; H5 2.07 0.10 3.09; C6 2.29 2.10 2.05; H7 3.39 2.12 2.21; C8 1.60 3.35 2.42; H9 1.82 4.32 1.97; C10 0.64 3.09 3.36; H11 -0.04 3.82 3.80; C12 0.68 1.70 3.68; H13 0.03 1.21 4.41; Mo(s) 0.37 0.42 -1.06; Si(s) -1.23 -1.42 0.04; Si(s) 2.26 1.89 0.09"}}, "notes": ["Another path has a saddle in rev-vdW-DF2, at +0.15 eV from this top."], "doubts": ["Some of these results are doubtful; see the notes after them."], "notes_on_the_results": {"doubts": ["cyclo[CH(SiH2)CHCHCHCH]* moves an atom of the slab by 0.96 Å, so it doesn't simply lie on the face as that was cut.", "(Cp)* moves an atom of the slab by 1.29 Å, so it doesn't simply lie on the face as that was cut."]}, "run_times": ["a search for a fragment's poses with the learned potential PET-MAD (97 atoms): 1,233 s on 16 vCPUs (Intel Xeon).", "a search for a step's saddles with the learned potential PET-MAD, 2 runs (97 atoms): 927 to 929 s each on 16 vCPUs (AMD EPYC, Intel Xeon).", "rev-vdW-DF2 search for a saddle and its ends in our DFT code, with the learned potential PET-MAD choosing the steps, 3 runs (97 atoms): 1,043 to 3,519 s each on 16 vCPUs (Intel Xeon).", "rev-vdW-DF2 relaxation of a slab in our DFT code (84 atoms): 23 s on 16 vCPUs (AMD EPYC).", "rev-vdW-DF2 single point on a slab in our DFT code, with a search for lower electronic states, 3 runs (84 to 97 atoms): 16 to 319 s each on 16 vCPUs (AMD EPYC, Intel Xeon).", "r²SCAN+rVV10 single point on a slab in our DFT code, with a search for lower electronic states, 2 runs (84 to 97 atoms): 92 to 102 s each on 16 vCPUs (AMD EPYC).", "optB88-vdW single point on a slab in our DFT code, with a search for lower electronic states, 2 runs (84 to 97 atoms): 29 to 75 s each on 16 vCPUs (AMD EPYC, Intel Xeon).", "RPBE single point on a slab in our DFT code, with a search for lower electronic states, 2 runs (84 to 97 atoms): 41 to 44 s each on 16 vCPUs (AMD EPYC, Intel Xeon).", "searches for saddles and their ends with a learned potential, and not DFT (97 atoms): 8 s on one shared H100.", "rev-vdW-DF2 force constants of an adsorbate by finite differences in our DFT code, 3 runs (97 atoms): 316 to 484 s each on 16 vCPUs (AMD EPYC, Intel Xeon)."]}